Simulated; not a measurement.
{"formula": "LaCo2Ga3", "space_group": "Cmcm", "property": "altermagnetism and spin splitting", "method": {"name": "r²SCAN", "program": "dft", "known_error": "Its classing of a given order agreed with a second analysis for all 137 antiferromagnets in our tests, so it is as sure as the calculated order and structure."}, "notes": ["The remaining notes are on the crystal's structure and ground state.", "r²SCAN puts the magnetic metals Cr, Fe and Co too low in energy beside many of their compounds, so one that has been made can seem unstable, most of all where that element is among its competing phases.", "r²SCAN can give a metal moments that are too large, or that the real one lacks, and can choose the wrong order."], "values": {"is_altermagnet": false, "largest_spin_moment_within_a_sphere_μB": 1.46}, "structure": {"cell": {"a": 10.05, "b": 8.029, "c": 5.006}, "sites": [["La", "4c", 0, 0.1608, 0.25], ["Co", "8e", 0.2906, 0, 0], ["Ga", "4c", 0, 0.5617, 0.25], ["Ga", "8g", 0.1919, 0.7753, 0.25]], "relaxed_in": "r²SCAN", "starting_structure": "a calculated one from the Alexandria database"}, "ground_state": {"method": "r²SCAN", "program": "dft", "energy_above_hull_meV_per_atom": 32, "magnetic_order": "antiferromagnetic"}, "notes_on_the_results": {"notes": ["In the calculated order, spins are parallel out to 2.50 Å, and opposed in all of the Co–Co pairs at 4.10 Å and in none at 4.21 Å. The real crystal's pattern can be another.", "It isn't an altermagnet, since a translation takes one spin's atoms to the other's, which makes the two spins' bands the same at every k-point. None of the orders that were searched is one."]}}